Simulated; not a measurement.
{"formula": "InTe", "space_group": "I4/mcm", "property": "Seebeck coefficient against doping and temperature", "of": {"carriers": "electrons"}, "method": {"name": "Boltzmann equation at a constant relaxation time, on HSE06's bands with spin–orbit coupling, as our own script fitted them to its levels and r²SCAN's", "program": "The DFT code and BoltzTraP2 26.3.1", "known_error": "In our tests on five undoped semimetals at 300 K, it had the wrong sign in two, and missed the measured coefficients by 8 to 79 μV/K, while it gave another, Fe₂VAl, a false gap of about 1 eV. In later tests with the DFT code on ScAs and WSi₂, whose bands overlap by over 1 eV, it had the right signs, and missed their small coefficients by up to 7 μV/K. In our tests on 16 doped crystals with gaps under 1 eV in r²SCAN, it missed 66 measured coefficients by 20 μV/K in the median, and nine in ten by under 70."}, "notes": ["BoltzTraP2 interpolated the bands from 244 k-points that symmetry leaves distinct, and misses further points near the edges by about 2 meV.", "Each mass is that of one parabolic band with as many electrons and the same conductivity or Seebeck coefficient. Those are of the electrons alone, and count the undoped crystal's own among them.", "The values without an axis are for grains of all orientations side by side.", "While one sign of carrier conducts, the coefficient depends on how the relaxation time changes with energy, and not on its length. The second set of values has scattering in proportion to the density of states, which in doped crystals missed measurements by more, nearly always falling short, and sometimes had the wrong sign.", "Doping only moves the Fermi level in the static crystal's bands, which is crude at 10²¹ per cm³. Phonon drag and polarons are left out, and whether the crystal can be so doped or so heated isn't calculated.", "The remaining notes are on the crystal's structure and ground state.", "A real form can lie above another if it is made at high pressure or temperature. DFT can also misrank two forms, as r²SCAN puts rutile above anatase, and hcp Co above bcc."], "caution": "Some of these results are doubtful; see the notes after them.", "structure": {"cell": {"a": 8.464, "c": 7.159}, "sites": [["In", "4a", 0, 0, 0.25], ["In", "4b", 0, 0.5, 0.25], ["Te", "8h", 0.1827, 0.6827, 0]], "relaxed_in": "r²SCAN+rVV10", "starting_structure": "a calculated one from the Materials Project"}, "values": {"net_doping_per_cm3": [1e+18, 1e+19, 1e+20, 1e+21], "seebeck_coefficient_microvolt_per_K": {"300 K": [-302, -251, -101, -39], "600 K": [-84, -205, -176, -68], "900 K": [-73, -119, -211, -91]}, "seebeck_coefficient_with_scattering_by_density_of_states_microvolt_per_K": {"300 K": [-162, -171, -61, 3], "600 K": [73, -39, -110, -14], "900 K": [75, 49, -101, -30]}, "seebeck_coefficient_by_axis_microvolt_per_K": {"a": {"300 K": [-253, -254, -101, -34], "600 K": [-18, -159, -171, -61], "900 K": [-12, -59, -195, -84]}, "c": {"300 K": [-398, -246, -100, -46], "600 K": [-295, -305, -183, -78], "900 K": [-263, -278, -237, -99]}}, "conductivity_over_relaxation_time_1e18_per_ohm_m_s": {"300 K": [0.18, 1.2, 10, 85], "600 K": [1.3, 1.7, 9.9, 82], "900 K": [3.7, 3.9, 9.9, 77]}, "conductivity_over_relaxation_time_by_axis_1e18_per_ohm_m_s": {"a": {"300 K": [0.18, 1.2, 10, 73], "600 K": [1.5, 1.8, 9.4, 70], "900 K": [4.2, 4.2, 9.3, 66]}, "c": {"300 K": [0.18, 1.4, 11, 110], "600 K": [0.96, 1.6, 11, 110], "900 K": [2.7, 3.1, 11, 100]}}, "undoped_seebeck_coefficient_microvolt_per_K": {"300 K": -87, "600 K": -65, "900 K": -67}, "undoped_seebeck_coefficient_with_scattering_by_density_of_states_microvolt_per_K": {"300 K": 61, "600 K": 85, "900 K": 77}, "undoped_seebeck_coefficient_by_axis_microvolt_per_K": {"a": {"300 K": 9, "600 K": 1, "900 K": -7}, "c": {"300 K": -396, "600 K": -290, "900 K": -261}}, "undoped_conductivity_over_relaxation_time_1e18_per_ohm_m_s": {"300 K": 0.12, "600 K": 1.3, "900 K": 3.7}, "undoped_conductivity_over_relaxation_time_by_axis_1e18_per_ohm_m_s": {"a": {"300 K": 0.14, "600 K": 1.5, "900 K": 4.2}, "c": {"300 K": 0.089, "600 K": 0.91, "900 K": 2.6}}, "undoped_carriers_of_each_sign_per_cm3": {"300 K": 5.4e+17, "600 K": 6.6e+18, "900 K": 2e+19}, "fermi_level_above_the_conduction_band_bottom_eV": {"300 K": [-0.06, 0.0, 0.1, 0.37], "600 K": [-0.09, -0.06, 0.07, 0.36], "900 K": [-0.11, -0.09, 0.03, 0.34]}, "conductivity_mass_in_electron_masses": {"300 K": [0.22, 0.23, 0.27, 0.33], "600 K": [0.27, 0.27, 0.29, 0.34], "900 K": [0.29, 0.3, 0.31, 0.37]}, "seebeck_mass_in_electron_masses": {"300 K": [0.67, 0.69, 0.78, 1.3], "600 K": [0.79, 0.8, 0.85, 1.2], "900 K": [0.89, 0.89, 0.92, 1.1]}, "highest_power_factor_over_relaxation_time_1e10_W_per_m_K2_s": {"300 K": 13, "600 K": 39, "900 K": 69}, "doping_at_that_power_factor_per_cm3": {"300 K": 1e+21, "600 K": 8e+20, "900 K": 6e+20}, "seebeck_coefficient_at_that_power_factor_microvolt_per_K": {"300 K": -39, "600 K": -75, "900 K": -120}, "with_a_coefficient_of_at_least_100_microvolt_per_K": {"highest_power_factor_over_relaxation_time_1e10_W_per_m_K2_s": {"300 K": 11, "600 K": 37}, "doping_at_that_power_factor_per_cm3": {"300 K": 6e+19, "600 K": 4e+20}, "seebeck_coefficient_at_that_power_factor_microvolt_per_K": {"300 K": -133, "600 K": -100}}, "gap_of_these_bands_eV": 0.15}, "ground_state": {"method": "r²SCAN+rVV10", "program": "dft", "energy_above_hull_meV_per_atom": 67, "magnetic_order": "none"}, "notes_on_the_results": {"notes": ["The bands are r²SCAN's, corrected by a fit to HSE06's own levels at 36 k-points. Near the edges the fit misses a point that is left out of it by about 6 meV, on average.", "The bands have a gap of 0.15 eV, against an overlap of 0.04 eV in r²SCAN with spin–orbit coupling. A narrow gap or an overlap can change much with the method, and these results with it.", "Within 0.3 eV of their bottom, the conduction bands have minima at a point near k = (0.5, 0.5, 0.25) (4 valleys) and at a point near k = (1, 0, 0.14) (2 valleys, 0.02 eV higher). Here k is in the reciprocal axes of the conventional cell. Valleys with a barrier of under 15 meV between them count as one.", "If the real crystal has a gap, even HSE06 may leave it too narrow or closed, since the structure was relaxed without one, which can move the bonds that set it.", "The undoped crystal's own electrons and holes change the coefficient by 10 μV/K or more up to 10¹⁸ per cm³ at 300 K, up to 10¹⁹ at 600 K and up to 10²⁰ at 900 K, and the second set's often at heavier doping and lower temperature too. Those values hang on the gap, and on giving electrons and holes the same relaxation time.", "The undoped values hang on the gap, and the coefficient above all on the assumption that electrons and holes have the same relaxation time. At 300, 600 and 900 K the two sets disagree even in its sign, so the bands alone don't settle it.", "The highest power factor is sought among the dopings of 10¹⁷ to 10²¹ per cm³ that give the coefficient the carriers' own sign, and leave the Fermi level within 0.5 eV of the gap. At 300 K it is still rising at one of those limits. At 300 and 600 K its coefficient is under 100 μV/K in size, so the carriers' own conduction of heat would leave a poor thermoelectric.", "The remaining notes are on the crystal's structure and ground state.", "The crystal lies 67 meV per atom above another structure of this formula, one built by analogy with a form of InSe, in space group R3m.", "The ground state's bands, in r²SCAN+rVV10, touch or overlap only slightly, and that functional can close a real gap."]}, "run_times": {"this_property": ["r²SCAN single point, 3 runs (8 atoms): from 6 s (32 k-points) to 12 s (7×7×7 k-mesh) on 4 vCPUs (AMD EPYC), summing to 30 s.", "r²SCAN single point with band energies, 3 runs (8 atoms, 192 k-points): from 9 s (bands at 10 k-points) to 22 s (bands at 86 k-points) on 4 vCPUs (AMD EPYC), summing to 46 s.", "r²SCAN single point with band energies (8 atoms, 192 k-points, bands at 263 k-points): 14 s on 16 vCPUs (AMD EPYC).", "r²SCAN+SOC single point with band energies, 7 runs (8 atoms, 192 k-points): from 10 s (bands at 3 k-points) to 32 s (bands at 101 k-points) on 16 vCPUs (AMD EPYC), summing to 2.4 min.", "Gaussian-process model of a hybrid's correction to the bands, 3 runs: 1 to 2 s each on 4 vCPUs (AMD EPYC), summing to 4 s.", "HSE06+SOC single point with band energies, 2 runs (8 atoms, 3×3×3 k-mesh, light settings): 2.3 min (bands at 18 k-points) and 2.5 min (bands at 12 k-points) on 16 vCPUs (AMD EPYC).", "BoltzTraP2, band interpolation and Boltzmann transport (8 atoms, 5 bands, 244 irreducible k-points): 9 s on 4 vCPUs (AMD EPYC).", "BoltzTraP2, band interpolation and search for valleys (8 atoms, 5 bands, 244 irreducible k-points): 8 s on 4 vCPUs (AMD EPYC).", "Together these used 2.1 vCPU-hours."]}}